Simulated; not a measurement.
{"formula": "C8H10Br2CdN6O2", "space_group": "P-1", "property": "Bader charges", "method": {"name": "r²SCAN+rVV10, with Bader's analysis of the density", "program": "our DFT code", "known_error": "In our tests on over 100 crystals, our DFT code's and VASP's mean charges of an element differed by 0.01 e in the median, and by about 0.3 e at most, in perchlorates, where our DFT code's match a calculation with all the electrons."}, "notes": ["Sites are numbered by element in the order of the structure's list, and are given only where an element's atoms differ by 0.05 e or more.", "A Bader charge is not an oxidation state: in a salt it's usually smaller, and in an alloy it also counts how the atoms share the space.", "Our own script averages the atoms' charges, and gives any maximum of the density on a bond between two like atoms of a non-metal or metalloid to those atoms.", "The remaining notes are on the crystal's structure and ground state.", "In a crystal of molecules, the gap in r²SCAN+rVV10 was typically 35 to 45% narrower than by G₀W₀ in our tests."], "structure": {"cell": {"a": 7.096, "b": 7.842, "c": 12.212, "alpha": 87.68, "beta": 73.87, "gamma": 87.82}, "sites": [["Cd", "2i", 0.1215, 0.3598, 0.2494], ["C", "2i", 0.0094, 0.1987, 0.9112], ["C", "2i", 0.0292, 0.7248, 0.9809], ["C", "2i", 0.0763, 0.0235, 0.3607], ["C", "2i", 0.1763, 0.1018, 0.8768], ["C", "2i", 0.2648, 0.1582, 0.0453], ["C", "2i", 0.2948, 0.8113, 0.407], ["C", "2i", 0.3936, 0.0971, 0.3622], ["C", "2i", 0.4381, 0.9263, 0.392], ["O", "2i", 0.0826, 0.9393, 0.6598], ["O", "2i", 0.3817, 0.139, 0.1046], ["N", "2i", 0.0987, 0.2558, 0.0822], ["N", "2i", 0.1172, 0.8594, 0.3933], ["N", "2i", 0.1936, 0.6337, 0.9395], ["N", "2i", 0.2146, 0.1422, 0.3512], ["N", "2i", 0.3003, 0.0807, 0.9427], ["N", "2i", 0.4715, 0.7843, 0.6556], ["H", "2i", 0.0147, 0.7696, 0.3966], ["H", "2i", 0.0919, 0.783, 0.1402], ["H", "2i", 0.2151, 0.0366, 0.7969], ["H", "2i", 0.2226, 0.5778, 0.8634], ["H", "2i", 0.294, 0.6165, 0.9842], ["H", "2i", 0.3126, 0.6787, 0.4309], ["H", "2i", 0.3372, 0.8136, 0.6451], ["H", "2i", 0.4249, 0.0019, 0.9196], ["H", "2i", 0.4183, 0.1102, 0.5992], ["H", "2i", 0.4982, 0.3375, 0.3228], ["Br", "2i", 0.1807, 0.461, 0.6335], ["Br", "2i", 0.3995, 0.5812, 0.1769]], "relaxed_in": "r²SCAN+rVV10", "starting_structure": "a measured one from the Crystallography Open Database"}, "values": {"mean_charges_e": {"Cd": 1.14, "C": 0.9, "O": -1.27, "N": -1.33, "H": 0.34, "Br": -0.64}, "charges_of_unlike_sites_e": {"C1": 0.03, "C2": 1.16, "C3": 1.95, "C4": 0.47, "C5": 1.95, "C6": 0.46, "C7": 1.16, "C8": 0.05, "N1": -1.33, "N2": -1.34, "N3": -1.3, "N4": -1.32, "N5": -1.37, "N6": -1.31, "H1": 0.49, "H2": 0.11, "H3": 0.14, "H4": 0.46, "H5": 0.48, "H6": 0.14, "H7": 0.5, "H8": 0.55, "H9": 0.11, "H10": 0.46}, "mean_basin_volumes_Å3": {"Cd": 18.3, "C": 7.8, "O": 17.2, "N": 14.5, "H": 4.2, "Br": 40.8}}, "ground_state": {"method": "r²SCAN+rVV10", "program": "our DFT code", "energy_above_hull_meV_per_atom": 99, "magnetic_order": "none"}, "run_times": {"this_property": ["Our DFT code, r²SCAN+rVV10 single point with Bader charges (58 atoms, 72 k-points): 56 s on 16 vCPUs (Intel Xeon)."]}}